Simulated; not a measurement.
{"formula": "PdAu6Zn2", "space_group": "C2/m", "property": "relaxed structure and formation energy", "method": {"name": "r²SCAN", "program": "dft", "known_error": "On alloys and other crystals with few anions or none in our tests, it missed measured formation enthalpies by 0.05 eV per atom and volumes by 1.5% on average. Its competing phases and elements may have used any of our builds. Put on one zero, their energies agreed within 0.13 meV per atom in nine of ten, but about one magnetic run in fifty ended in another state."}, "notes": ["A learned potential took the relaxation's first steps, and DFT finished it. No distortion of lower symmetry was looked for, except any that an order of spins or orbitals brings, so the crystal may be unstable against one.", "The values with spin–orbit coupling rest on a further run, with no atom moved. All the others leave it out.", "The hull is built from a list of measured and predicted phases of these elements, in the same method. Most of those were relaxed by a learned potential and then loosely by DFT, which in a few left the potential's cell as it was.", "In our tests the cohesive energies of 22 transition metals missed by 0.4 eV per atom on average, and a compound carries its elements' errors in proportion.", "The states at the Fermi level are averaged over about 0.1 eV.", "A label such as Au1 counts that element's sites, in the structure's order.", "The formation energy is relative to fcc Pd (ferromagnetic in r²SCAN, unlike the real metal; the moments lower that metal by about 10 meV per Pd atom), fcc Au and hcp Zn.", "Our list of phases has no other structure of this formula, so none was compared."], "values": {"formation_energy_eV_per_atom": -0.184, "energy_above_hull_meV_per_atom": 21, "cohesive_energy_eV_per_atom": 3.25, "band_gap_eV": 0.0, "states_at_fermi_level_per_eV_per_atom": 0.26, "unenhanced_sommerfeld_coefficient_mJ_per_K2_per_mol_of_atoms": 0.6, "density_g_per_cm3": 15.89, "volume_Å3_per_atom": 16.48, "magnetic_order": "none", "formation_energy_with_spin_orbit_eV_per_atom": -0.188, "band_gap_with_spin_orbit_eV": 0.0, "states_at_fermi_level_with_spin_orbit_per_eV_per_atom": 0.26, "dimensions_of_bonding": 3, "is_polar": false, "nearest_neighbours_Å": {"Pd–Zn": 2.69, "Au–Zn": 2.71, "Pd–Au": 2.81}, "neighbours": {"Pd": "4 Zn at 2.69 Å and 8 Au (4 at 2.81, 2 at 2.90 and 2 at 2.95 Å) [cuboctahedron]", "Au1": "4 Zn (2 at 2.74 and 2 at 2.86 Å), 7 Au at 2.78 to 3.22 Å and 1 Pd at 2.90 Å [cuboctahedron]", "Au2": "3 Zn (2 at 2.71 and 1 at 3.28 Å), 8 Au at 2.82 to 3.01 Å and 1 Pd at 2.95 Å", "Au3": "2 Pd at 2.81 Å, 8 Au at 2.82 to 3.22 Å and 2 Zn at 2.83 and 2.91 Å [cuboctahedron]", "Zn": "2 Pd at 2.69 Å, 9 Au (8 at 2.71 to 2.91 and 1 at 3.28 Å) and 1 Zn at 3.14 Å"}, "shortest_distances_of_other_pairs_Å": {"Pd–Pd": 3.71}, "lowest_mixture_of_other_formulas": [{"formula": "Au3Zn", "space_group": "Cmce", "share_of_atoms": 0.444, "formation_energy_eV_per_atom": -0.149, "structure_is_from": "the Materials Project"}, {"formula": "PdAu2Zn", "space_group": "P4/mmm", "share_of_atoms": 0.444, "formation_energy_eV_per_atom": -0.312, "structure_is_from": "Alexandria"}, {"formula": "Au", "share_of_atoms": 0.111}], "energy_above_that_mixture_meV_per_atom": 21}, "structure": {"cell": {"a": 12.686, "b": 3.706, "c": 6.564, "beta": 106.06}, "sites": [["Pd", "2a", 0, 0, 0], ["Au", "4i", 0.1007, 0, 0.6533], ["Au", "4i", 0.2106, 0, 0.333], ["Au", "4i", 0.3346, 0, 0.006], ["Zn", "4i", 0.4487, 0, 0.6922]], "relaxed_in": "r²SCAN", "before_relaxation": {"source": "a calculated one from the Alexandria database", "space_group": "C2/m", "cell": {"a": 12.702, "b": 3.782, "c": 6.631, "beta": 105.89}, "sites": [["Pd", "2a", 0, 0, 0], ["Au", "4i", 0.1015, 0, 0.6546], ["Au", "4i", 0.212, 0, 0.3326], ["Au", "4i", 0.3345, 0, 0.0053], ["Zn", "4i", 0.4483, 0, 0.6924]]}}, "notes_on_the_results": {"notes": ["The relaxed crystal is itself among the listed phases, one from Alexandria.", "No lower state came from starting with parallel spins."]}, "run_times": {"relaxation_and_ground_state": ["The learned potential PET-MAD, first guess at the structure, which DFT may not use (9 atoms): 10 s on 4 vCPUs (AMD EPYC).", "r²SCAN single point, 2 runs (9 atoms): 13 s (240 k-points, light settings) and 15 s (72 k-points, spin-polarised) on 4 vCPUs (AMD EPYC).", "r²SCAN single point, 3 runs (9 atoms): from 7 s to 15 s (both of those: 240 k-points, spin-polarised, light settings) on 16 vCPUs (AMD EPYC), summing to 34 s.", "r²SCAN relaxation, 2 runs (9 atoms, 6 steps): 14 s (270 k-points) and 27 s (640 k-points) on 16 vCPUs (AMD EPYC).", "r²SCAN single point with band energies (9 atoms, 288 k-points, bands at 424 k-points): 16 s on 16 vCPUs (AMD EPYC).", "r²SCAN single point with density of states (9 atoms, 135 k-points, 1,080-point k-mesh for the density of states): 11 s on 16 vCPUs (AMD EPYC).", "r²SCAN+SOC single point with density of states (9 atoms, 135 k-points, 1,080-point k-mesh for the density of states): 42 s on 16 vCPUs (AMD EPYC).", "Together these used 41 vCPU-minutes."]}}